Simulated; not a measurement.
{"formula": "NaTl3Ce2S6", "space_group": "C2/m", "property": "Bader charges", "method": {"name": "r²SCAN+rVV10, with Bader's analysis of the density", "program": "our DFT code", "known_error": "In our tests on over 100 crystals, our DFT code's and VASP's mean charges of an element differed by 0.01 e in the median, and by about 0.3 e at most, in perchlorates, where our DFT code's match a calculation with all the electrons."}, "notes": ["A Bader charge is not an oxidation state: in a salt it's usually smaller, and in an alloy it also counts how the atoms share the space.", "Our own script averages the atoms' charges, and gives any maximum of the density on a bond between two like atoms of a non-metal or metalloid to those atoms.", "The values leave out spin–orbit coupling.", "The remaining notes are on the crystal's structure and ground state.", "r²SCAN leaves the 4f electron of trivalent Ce at the Fermi level, which can make an insulator a metal. A partly filled 4f shell has several states in r²SCAN, and a calculation can end in one that is up to 0.1 eV per atom above the lowest.", "Without spin–orbit coupling, a narrow gap in r²SCAN+rVV10 of a compound of Sb, Te, Hg or Tl can be too wide as well as too narrow."], "caution": "The crystal's structure or ground state is in some doubt; see the notes after the results.", "structure": {"cell": {"a": 7.071, "b": 12.219, "c": 7.695, "beta": 107.37}, "sites": [["Na", "2a", 0, 0, 0], ["Tl", "2d", 0, 0.5, 0.5], ["Tl", "4h", 0, 0.1576, 0.5], ["Ce", "4g", 0, 0.3326, 0], ["S", "4i", 0.2889, 0, 0.8033], ["S", "8j", 0.2485, 0.1793, 0.2096]], "relaxed_in": "r²SCAN+rVV10", "starting_structure": "a calculated one from the Alexandria database"}, "values": {"mean_charges_e": {"Na": 0.86, "Tl": 0.61, "Ce": 1.94, "S": -1.1}, "mean_basin_volumes_Å3": {"Na": 9.6, "Tl": 29.8, "Ce": 18.5, "S": 30.2}}, "ground_state": {"method": "r²SCAN+rVV10", "program": "our DFT code", "energy_above_hull_meV_per_atom": 12, "magnetic_order": "none"}, "notes_on_the_results": {"notes": ["The remaining notes are on the crystal's structure and ground state.", "Its Ce comes out tetravalent, with no moment, which is doubtful in a compound without N, O, F or Cl: in our tests Ce was trivalent in all 30 such compounds that had a gap and a measured structure, though most of their formulas ask for that. So the real crystal, if it exists, may have moments on Ce, and then a narrower gap or none, whatever the method's usual error."]}, "run_times": {"this_property": ["Our DFT code, r²SCAN+rVV10 single point with Bader charges (12 atoms, 135 k-points): 26 s on 16 vCPUs (Intel Xeon)."]}}